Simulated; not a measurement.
{"formula": "CaBi", "space_group": "P6_3/mmc", "property": "optical response and colour of a metal", "method": {"name": "r²SCAN+rVV10", "program": "dft", "known_error": "In our tests on 21 metals, its reflectance near 633 nm missed the measured one by 4 percentage points in the median, but by 19 to 28 in copper, TiN and AuAl₂, and in an earlier test by 38 in VN."}, "notes": ["The spectrum is that of independent particles, without local fields or spin–orbit coupling. The free electrons' damping isn't calculated, but taken as 0.1 eV. The transitions between bands are smeared by 0.1 eV, and their lifetimes, which would smooth peaks and dips, are left out.", "The lowest plasmon is taken as the first energy at which ε₁ rises through zero with an ε₂ under 2, or under 5 if that zero is sharp. The strongest peak of energy loss can lie far higher."], "caution": "Some of these results are doubtful; see the notes after them.", "values": {"unscreened_plasma_energy_of_free_electrons_eV": 4.8, "least_unscreened_plasma_energy_over_polarisations_eV": 1.61, "polarisation_of_plasmon_and_onset": "along c", "lowest_plasmon_eV": 5.59, "interband_onset_eV": 2.07, "reflectance_percent": {"450 nm": 42, "550 nm": 35, "633 nm": 49, "650 nm": 49}, "permittivity_at_633_nm": {"ε1": 3.7, "ε2": 0.72}, "dip_in_reflectance": {"wavelength_nm": 560, "reflectance_percent": 34}, "interband_ε2": {"0.5 eV": 0.4, "0.75 eV": 0.05, "1 eV": 0.1, "1.25 eV": 0.13, "1.5 eV": 0.16, "2 eV": 0.51, "3 eV": 5.5, "5 eV": 8.0}, "colour_CIELAB": {"L*": 68, "a*": 10, "b*": -4, "C*": 11}, "sunlight_absorbed_by_an_opaque_piece_percent": 55, "daylight_through_a_10_nm_film_percent": 59, "width_of_hyperbolic_range_eV": 1.48, "absorption_of_a_small_sphere_in_water_um2_per_um3": {"400 to 700 nm": 17, "700 to 1350 nm": 0.54}, "mean_interband_ε2_from_800_to_2500_nm": 0.11}, "structure": {"cell": {"a": 4.895, "c": 6.596}, "sites": [["Ca", "2c", "1/3", "2/3", 0.25], ["Bi", "2a", 0, 0, 0]], "relaxed_in": "r²SCAN+rVV10", "starting_structure": "a calculated one, made by putting other elements into a structure from the Materials Project or the Crystallography Open Database and relaxing it with the learned potential PET-OMat"}, "ground_state": {"method": "r²SCAN+rVV10", "program": "dft", "energy_above_hull_meV_per_atom": 1, "magnetic_order": "none"}, "notes_on_the_results": {"notes": ["A reflectance is a flat surface's at normal incidence, and the colour is that of its mirror reflection in daylight. They and ε are means over polarisations. The film is free-standing, and the sunlight is AM1.5G. The sphere is far smaller than the wavelength, and a value for a range is a mean over photon energy. The dip is the lowest clear local minimum from 390 to 750 nm, and its place is only rough.", "The crystal is so anisotropic that the film is calculated from the whole tensor of ε, and not from its mean. The film's value is the daylight that passes through flat grains which are much wider than the wavelength, averaged over all their orientations, for unpolarised light that falls face on. A single crystal 10 nm thick would pass 48 to 71%, depending on its orientation. A film whose grains are far smaller than its thickness would pass 58%, by Bruggeman's effective medium. We haven't tested either model of the grains against a measured film, and grains of a size between them can give a value outside both.", "The free electrons' plasma energy is 4.80 eV (1.6 across c and 8.0 along c). The plasmon is given for light polarised along c, where the crystal conducts best. That polarisation's ε₁ first rises through zero at 3.57 eV, but with an ε₂ of 3.6 that is too damped to count as a plasmon. With such a loss a zero counts only if its width is under a fifth of its energy, and this one's width is 1.47 eV. The lowest zero that is sharp, or has little loss, is the plasmon at 5.59 eV. By axis, the lowest plasmons are: 0.62 eV across c and 5.59 eV (a zero at 3.57 eV is too damped) along c.", "Up to 8 eV, the mean ε₂ of the transitions between bands has local peaks of 18 at 3.6 eV, 9.7 at 4.6 eV and 7.4 at 6.2 eV. For light polarised along c, the ε₂ of the transitions between bands first reaches 1 at 2.07 eV. A clear window, in which it stays under 1 just above the plasmon, is looked for only where the plasmon lies under 5 eV.", "At 633 nm, by axis, ε is 9.7 + 0.58i across c and −8.2 + 1.0i along c. Depending on the polarisation, it reflects 26% across c and 93% along c, a contrast of 66 points by the unrounded values.", "Between 0.5 and 5 eV, a small sphere of it in water absorbs with its most prominent peak at 0.54 eV, where its cross-section for each volume is 20 μm² per μm³ and ε is −3.1 + 1.8i for the polarisation that absorbs most. By 5 eV that cross-section has risen further, to 71. The sphere's plasmon needs ε₁ near −3.5 and a small ε₂.", "From 0.66 eV to 2.14 eV the crystal is hyperbolic: ε₁ is negative for one polarisation and positive for another, and in both larger in size than ε₂. The loss matters least at 1.55 eV, where ε is 8.0 + 0.28i across c and −20 + 1.8i along c. Its lower end is set by the positive ε₁, and just beyond it ε is 0.75 + 0.96i across c. Its upper end is set by the negative ε₁, and just beyond it ε is −3.1 + 3.5i along c.", "Its free electrons move almost only along one direction. Such a metal often opens a gap by a Peierls distortion, which needs a larger cell or less symmetry than the relaxation allows."]}, "run_times": {"this_property": ["r²SCAN+rVV10 single point with independent-particle optics (4 atoms, 567 k-points, 47 empty bands): 19 min on 4 vCPUs (AMD EPYC)."]}}